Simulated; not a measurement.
{"formula": "CaSnSe3", "space_group": "R-3", "property": "band gap under pressure", "method": {"name": "r²SCAN+rVV10, from cells of slightly less and more volume with the shape and atoms relaxed, at 0 K", "program": "dft", "known_error": "In our tests of r²SCAN on nine mostly stiff crystals without moments, the gap's dE/d ln V was on average 1.0 eV from the measured one and its dE/dP 7 meV per GPa, though a soft crystal's error per GPa can be many times that."}, "notes": ["The slopes leave out spin–orbit coupling, which can change them.", "The remaining notes are on the crystal's structure and ground state.", "The gap in r²SCAN+rVV10 is typically 20 to 30% too narrow, by our tests."], "caution": "Some of these results are doubtful; see the notes after them.", "values": {"gap_slope_with_pressure_meV_per_GPa": 91.1, "gap_slope_with_log_volume_eV": -4.8, "least_direct_gap_slope_with_log_volume_eV": null, "hydrostatic_bulk_modulus_GPa": 52.7}, "structure": {"cell": {"a": 6.995, "c": 19.361}, "sites": [["Ca", "6c", 0, 0, 0.1437], ["Sn", "6c", 0, 0, 0.3416], ["Se", "18f", 0.0166, 0.3792, 0.9201]], "relaxed_in": "r²SCAN+rVV10", "starting_structure": "a calculated one from the Alexandria database"}, "ground_state": {"method": "r²SCAN+rVV10", "program": "dft", "energy_above_hull_meV_per_atom": 110, "band_gap_eV": 1.28, "band_gap_with_spin_orbit_eV": 1.23, "magnetic_order": "none"}, "notes_on_the_results": {"notes": ["With 2% less and more volume (steps of 0.02 in ln V), and the shape and atoms relaxed, the pressure changes by +1.10 and −1.01 GPa, which is a bulk modulus of 52.7 GPa. Each 1% of volume changes a by 0.27% and c by 0.46%.", "The r²SCAN+rVV10 gap changes by +98 meV when squeezed and by −94 meV when stretched, so dE/d ln V is −4.80 eV and dE/dP is 91.1 meV per GPa.", "The least direct gap changes by +63 meV when squeezed and by −97 meV when stretched. Those make no single slope. The squeezed side alone gives a dE/d ln V of −3.17 eV and the stretched side −4.87, and neither counts as a result."]}, "run_times": {"this_property": ["r²SCAN+rVV10 relaxation in a fixed cell, 5 runs (10 atoms, 162 k-points): from 7 s (1 step) to 18 s (4 steps) on 16 vCPUs, summing to 60 s.", "r²SCAN+rVV10 single point with band energies, 3 runs (10 atoms, 50 k-points): from 6 s (bands at 16 k-points) to 7 s (bands at 37 k-points) on 4 vCPUs (AMD EPYC), summing to 20 s.", "Together these used 17 vCPU-minutes."]}}